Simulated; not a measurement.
{"property": "core-level binding energies and their shifts (XPS)", "surface": "Ru(0001), with a full layer of H in fcc hollows", "species": "AlMe2(OiPr) (isopropoxodimethylaluminium), adsorbed whole. Its H is near enough to the surface's Ru for a long or partial bond.", "structure_from": "r²SCAN+rVV10 in our DFT code relaxed it, after a search with a learned potential. It's the lowest structure found in which the adsorbate stays whole, but the search also met a lower product of a reaction. In that functional it lies at -0.81 eV from the clean slab and the free adsorbate.", "series": ["Core levels after adsorption of compounds of Al on Ru(0001), with a full layer of H in fcc hollows, changing the ligands", "Core levels after adsorption of AlMe2(OiPr) on Ru(0001), changing how the surface is ended"], "slab": "The slab was cut from the bulk crystal, with 4 atomic layers. The lowest 2 are held at the bulk's places. Here its cell has 64 Ru, 29 H, Al, 5 C and O in all, on 1.01 nm², which makes 0.99 of the added species per nm².", "definition": "A binding energy is the energy that takes one electron out of that atom's core shell, with the other electrons relaxed and the nuclei held, as in the main line of an X-ray photoelectron spectrum (XPS). It counts from the Fermi level. For a shift from a gas, the clean face's work function is added. A shift is this line less the other, so that a positive one is a higher binding energy. Its initial-state part is the change in the depth of the shell's Kohn–Sham level without a hole, and its final-state part is the rest, which is negative where the hole is better screened. Satellites, multiplets and vibrations are left out.", "method": "Plane-wave PAW DFT in VASP 6.6.1, in r²SCAN, RPBE and PBEsol, all on that one structure, with a cutoff of 450 eV, real-space projectors, Gaussian smearing of 0.15 eV, a shifted 3×3 mesh, and the Coulomb kernel cut off across the vacuum. The PAW files are Ru, H, Al_GW, C and O. Each energy is the difference of two self-consistent total energies, with and without the hole (ΔSCF). The hole is spherical and has no spin, and the rest of the core is frozen. The runs have no spin. The electron goes to the Fermi level. Our own classical correction, for a charge and its mirror image with the calculated dipole, takes out the repulsion of the hole's periodic images. Charges are Bader's, from critic2, and count the hole's own. They're only a rough guide to a shift, since a hole makes its atom's basin swell, and the border between two atoms of one element moves easily. So a species' gain of Bader electrons overstates what the hole draws from the slab, most of all where its atom is bonded to the surface. A bond here is a distance within about 0.4 Å of the sum of two covalent radii.", "scale": "The calculation gives only differences, so each functional is made to match one measured line of each element, which no shift depends on: Al 2p3/2 at 72.7 eV from the Fermi level in aluminium (as given by Preobrajenski et al., 2021); O 1s at 539.9 eV in H2O gas (as given by Ozaki et al., 2016); C 1s at 290.84 eV in CH4 gas (as given by Wang and Chong, 2025); Ru 3d5/2 at 280 eV from the Fermi level in ruthenium (as given by the X-Ray Data Booklet).", "known_errors": "Our lab check was on faces of metals, clean and with atoms or small molecules. r²SCAN missed 19 measured shifts of the substrate's own top atoms by 0.07 eV on average, or 20% of their mean size (RPBE by 0.06 eV and PBEsol by 0.06 eV), and by 0.1 at most, and had the right sign in 15 of the 15 of 0.2 eV or more. It missed 34 binding energies by 0.20 eV on average, or 0.05% (RPBE by 0.26 eV and PBEsol by 0.27 eV), and by 0.7 at most. In a change of those from one species or surface to another it missed by 0.29 eV, or 23% of the changes' mean size. That met our own marks. It had no case like this one, with such a species on this sort of substrate, so these values' errors may be larger. The scale of Al is set in a metallic crystal, and carries over to other materials less well. On such scales r²SCAN's binding energies of gases were off from measurements by -0.1 to +0.1 eV for Sn, -1.2 to -0.3 eV for Ti, -1.1 to -0.3 eV for Cr, +0.3 to +0.4 eV for Fe and +0.2 to +0.9 eV for Co (at most 0.3%), and no other element was tested. A distance between such a line and another element's has that error too, and shifts between like compounds should be surer. On the molecules by which we chose the PAW files, r²SCAN's shifts differed on average from those of all-electron PySCF, whose whole core relaxes, by 0.15 eV for Al (6%; 6 molecules; 0.09 eV in the final-state part alone), 0.03 eV for O (2%; 8 molecules; 0.05 eV in the final-state part alone), 0.05 eV for C (1%; 10 molecules; 0.03 eV in the final-state part alone) and 0.34 eV for Ru (5%; 3 molecules; 0.07 eV in the final-state part alone). In tests on Al, Cu or Ru, a line moved by 0.02 eV on average and 0.07 at most with the holes twice as far apart, at the same coverage (6 holes, in PBEsol); by 0.01 eV on average and 0.02 at most with a finer k-mesh (6 holes, in PBEsol); by 0.04 eV on average and 0.14 at most with a cutoff of 600 eV and exact projectors (6 holes, in r²SCAN). At the top of a tall species the holes' distance moved one by 0.11 eV. No thicker slab of a metal was tested. No shift of a surface species from a free molecule was checked against measurements, and such a one also has the error of the face's vacuum level. The lines are for this coverage, and include the field of the species in the other cells. In three PBEsol tests outside metals, a quarter of the coverage moved a line by 0.14 to 0.37 eV, or 14 to 27% of the species' change to the vacuum level. A line also depends on its structure: bonds 0.02 Å shorter moved one molecule's Hf 4f by 0.22 eV.", "substrate": {"about": "Its own lines are of a hole in a supercell of 96 atoms of the bulk crystal, at the slab's calculated lattice. The scales' crystals have lattices of their own, so even a pure metal's line can differ a little from the one that sets its scale.", "binding_energy_eV": {"Ru 3d5/2": {"r²SCAN": 279.99, "RPBE": 280.0, "PBEsol": 279.99}}, "clean_face's_work_function_eV": {"r²SCAN": 5.0, "RPBE": 4.84, "PBEsol": 5.03}, "work_function_with_the_species_in_r²SCAN_eV": 4.94}, "lines": [{"line": "Al 2p3/2", "atom": "Al1", "which_is": "Al in AlMe2(OiPr) (which has no bond to the surface), bonded to O and 2 C", "atoms_like_it_with_itself": 1, "bond_lengths_ang": {"O": [1.71], "C": [1.95, 1.95]}, "height_over_the_clean_face's_outermost_heavy_atom_ang": 3.5, "doubt": "The hole draws much of an electron from the slab, although its species has no bond to the surface. That state may be weak in a spectrum, whose main line would then lie higher.", "binding_energy_eV": {"r²SCAN": 72.89, "RPBE": 72.9, "PBEsol": 72.79}, "shifts": [{"from": "free AlMe2(OiPr)'s Al bonded to O and 2 C", "eV": {"r²SCAN": -1.54, "RPBE": -1.6, "PBEsol": -1.55}, "initial-state_part_in_r²SCAN_eV": 0.2, "final-state_part_in_r²SCAN_eV": -1.74}], "in_r²SCAN": {"bader_charge_without_and_with_the_hole_e": [2.29, 2.29], "species'_gain_of_bader_electrons_with_the_hole": 0.46, "correction_for_the_hole's_images_already_included_eV": -0.12}}, {"line": "O 1s", "atom": "O2", "which_is": "O in AlMe2(OiPr) (which has no bond to the surface), bonded to C and Al", "atoms_like_it_with_itself": 1, "bond_lengths_ang": {"C": [1.39], "Al": [1.71]}, "height_over_the_clean_face's_outermost_heavy_atom_ang": 3.6, "binding_energy_eV": {"r²SCAN": 530.37, "RPBE": 530.37, "PBEsol": 530.47}, "shifts": [{"from": "free AlMe2(OiPr)'s O bonded to C and Al", "eV": {"r²SCAN": -1.42, "RPBE": -1.49, "PBEsol": -1.42}, "initial-state_part_in_r²SCAN_eV": 0.3, "final-state_part_in_r²SCAN_eV": -1.72}], "in_r²SCAN": {"bader_charge_without_and_with_the_hole_e": [-1.4, -0.8], "species'_gain_of_bader_electrons_with_the_hole": 0.26, "correction_for_the_hole's_images_already_included_eV": -0.17}}, {"line": "C 1s", "atom": "C3", "which_is": "C in AlMe2(OiPr) (which has no bond to the surface), bonded to H, O and 2 C", "atoms_like_it_with_itself": 1, "bond_lengths_ang": {"H": [1.12], "O": [1.39], "C": [1.52, 1.52]}, "height_over_the_clean_face's_outermost_heavy_atom_ang": 3.5, "binding_energy_eV": {"r²SCAN": 285.26, "RPBE": 285.27, "PBEsol": 285.29}, "shifts": [{"from": "free AlMe2(OiPr)'s C bonded to H, O and 2 C", "eV": {"r²SCAN": -1.63, "RPBE": -1.68, "PBEsol": -1.62}, "initial-state_part_in_r²SCAN_eV": 0.33, "final-state_part_in_r²SCAN_eV": -1.96}], "in_r²SCAN": {"bader_charge_without_and_with_the_hole_e": [0.62, -0.51], "species'_gain_of_bader_electrons_with_the_hole": 0.28, "correction_for_the_hole's_images_already_included_eV": -0.16}}, {"line": "C 1s", "atom": "C4", "which_is": "C in AlMe2(OiPr) (which has no bond to the surface), bonded to 3 H and Al", "atoms_like_it_with_itself": 2, "bond_lengths_ang": {"H": [1.09, 1.09, 1.1], "Al": [1.95]}, "height_over_the_clean_face's_outermost_heavy_atom_ang": 3.8, "binding_energy_eV": {"r²SCAN": 282.93, "RPBE": 283.03, "PBEsol": 283.0}, "shifts": [{"from": "free AlMe2(OiPr)'s C bonded to 3 H and Al", "eV": {"r²SCAN": -1.65, "RPBE": -1.7, "PBEsol": -1.64}, "initial-state_part_in_r²SCAN_eV": -0.04, "final-state_part_in_r²SCAN_eV": -1.61}], "in_r²SCAN": {"bader_charge_without_and_with_the_hole_e": [-0.77, -1.38], "species'_gain_of_bader_electrons_with_the_hole": 0.24, "range_of_the_like_atoms'_initial-state_shifts_from_this_one_eV": [0.0, 0.1], "correction_for_the_hole's_images_already_included_eV": -0.21}}, {"line": "C 1s", "atom": "C5", "which_is": "C in AlMe2(OiPr) (which has no bond to the surface), bonded to 3 H and C", "atoms_like_it_with_itself": 2, "bond_lengths_ang": {"H": [1.09, 1.09, 1.09], "C": [1.52]}, "height_over_the_clean_face's_outermost_heavy_atom_ang": 4.0, "binding_energy_eV": {"r²SCAN": 283.94, "RPBE": 284.03, "PBEsol": 283.96}, "shifts": [{"from": "free AlMe2(OiPr)'s C bonded to 3 H and C", "eV": {"r²SCAN": -1.35, "RPBE": -1.39, "PBEsol": -1.33}, "initial-state_part_in_r²SCAN_eV": 0.19, "final-state_part_in_r²SCAN_eV": -1.54}], "in_r²SCAN": {"bader_charge_without_and_with_the_hole_e": [0.0, -1.11], "species'_gain_of_bader_electrons_with_the_hole": 0.23, "range_of_the_like_atoms'_initial-state_shifts_from_this_one_eV": [0.0, 0.11], "correction_for_the_hole's_images_already_included_eV": -0.25}}], "agreement_of_the_functionals": {"shifts_whose_sign_they_agree_on": 5, "shifts_whose_sign_they_disagree_on": 0, "their_mean_span": "0.06 eV, or 4% of the shifts' mean size"}, "structure": {"about": "In Å, with z along the outward normal. The atoms with lines are numbered, and the rest of the species and the slab's nearest atoms follow.", "cell_ang": [[10.788, 0.0, 0.0], [-5.394, 9.343, 0.0], [0.0, 0.0, 22.0]], "atoms": ["Al1 0.00 0.00 0.00", "O2 -0.92 -1.44 0.04", "C3 -2.23 -1.91 -0.06", "C4 1.91 -0.29 0.26", "C5 -2.30 -3.34 0.43", "H 2.53 0.51 -0.16", "H 2.25 -1.24 -0.15", "H 2.11 -0.31 1.34", "C -0.81 1.76 0.25", "H -0.17 2.55 -0.14", "H -0.92 1.95 1.33", "H -1.80 1.88 -0.19", "C -3.23 -1.00 0.62", "H -4.25 -1.38 0.50", "H -3.20 0.01 0.20", "H -3.02 -0.93 1.69", "H -2.50 -1.92 -1.14", "H -1.57 -3.95 -0.10", "H -2.07 -3.38 1.50", "H -3.29 -3.76 0.26", "H -1.18 -2.73 -2.53", "H -2.56 -0.30 -2.52", "H -3.97 -2.73 -2.52", "Ru -2.57 -1.92 -3.54", "H -1.23 1.97 -2.53", "H 0.11 -0.35 -2.49", "H 2.83 -0.36 -2.52", "H -2.58 -5.03 -2.50", "H 1.48 -2.71 -2.51", "H 1.48 1.97 -2.51", "H 0.13 4.31 -2.51", "H -3.92 1.97 -2.51", "H 0.13 -5.04 -2.51", "H -1.23 -7.37 -2.51", "H -5.26 -0.37 -2.50", "H 4.17 -2.70 -2.51", "Ru 0.13 2.76 -3.55", "H -2.57 4.31 -2.50", "Ru -1.23 -4.26 -3.54", "Ru 2.82 -1.92 -3.55", "Ru 1.47 0.42 -3.54", "Ru -2.58 2.76 -3.54", "Ru 0.13 -1.92 -3.54", "Ru -1.22 0.42 -3.54"]}, "run_times": ["the ground state of a slab in VASP, in PBEsol and then RPBE and then r²SCAN (100 atoms): 1,780 s on 16 vCPUs (Intel Xeon).", "a core hole of a slab in VASP, in PBEsol and then RPBE and then r²SCAN, 5 runs (100 atoms): 1,353 to 1,993 s each on 16 vCPUs (AMD EPYC, Intel Xeon)."]}